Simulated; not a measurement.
{"formula": "RbHfF5", "space_group": "Cmce", "property": "point defect", "of": {"defect": "Sc on Hf's site"}, "method": {"name": "r²SCAN supercell at one k-point, searched from several starting structures in PBEsol, relaxed in VASP, given its energies by single points in our DFT code, corrected for its size, and set against HSE06's band edges", "program": "VASP 6.6.1 for the supercells' structures, with our DFT code for their energies, our DFT code for the band edges and the permittivity, and pydefect 0.10.1 for the correction", "known_error": "Twenty-four acceptors' levels were 0.26 eV from measured ones on average, and mostly too deep; formation energies were 0.5 eV off for Schottky and Frenkel pairs, nearly all in halides, and a like calculation of neutral oxygen vacancies was 0.8 eV off. All those tests but the oxygen vacancies' had VASP's energies for the supercells, and not our DFT code's. The cells weren't relaxed again in our DFT code, which would usually change the energies only slightly. A capture's relaxation and emission peak are more sensitive to that."}, "notes": ["Charges from +3 to −1 were calculated, in a supercell of 84 atoms whose images lie 11.1 Å apart. There, at one mean-value k-point, away from Γ, VASP relaxed 18 defect structures with PBEsol, and then, with r²SCAN, the best at each charge that the defect held. A relaxation stops, often at its first step in the second functional, once it is predicted to gain under 4 meV more in the first or 8 meV in the second, and that gain is counted. One that runs out of steps may have up to 50 meV left. The size correction (after Kumagai and Oba) uses a static permittivity of 6.3 to 9.2 by axis.", "Where Sc has a partly filled d or f shell, its levels are less sure, since r²SCAN misplaces such a shell.", "The remaining notes are on the crystal's structure and ground state.", "The gap of a halide in r²SCAN is typically 25 to 35% too narrow, by our tests."], "caution": "Some of these results are doubtful; see the notes after them.", "values": {"host_band_gap_eV": 9.11, "stable_charges": [1, 0, -1], "transition_levels": [{"charges": "+1/0", "above_valence_band_eV": 0.87, "below_conduction_band_eV": 8.25}, {"charges": "0/-1", "above_valence_band_eV": 1.79, "below_conduction_band_eV": 7.33}], "formation_energy_with_fermi_level_at_valence_band_top_eV": {"+1": null, "0": 1.85, "-1": 3.64}, "formation_energy_with_fermi_level_in_mid_gap_eV": -0.92, "growth_for_these_energies": {"favours_the_defect": "most", "chemical_potentials_from_elements_at_0_K_eV": {"Sc": -13.9, "Hf": -16.36}, "in_equilibrium_with": ["F₂ gas at 1000 K and 1 bar", "solid Rb₂HfF₆ from the Materials Project", "solid RbSc₂F₇ (structure by analogy)"]}, "unpaired_electrons": {"+1": null, "0": 1, "-1": 0}, "capture_of_a_carrier": {"charge_before": 0, "captures": "electron", "zero_phonon_line_eV": 7.33, "relaxation_energy_eV": null, "mean_phonon_energy_meV": null, "huang_rhys_factor": null, "classical_barrier_to_nonradiative_capture_eV": null, "emission_peak_if_radiative_eV": null, "emission_width_at_300_K_eV": null}}, "structure": {"cell": {"a": 13.326, "b": 7.921, "c": 7.917}, "sites": [["Rb", "8d", 0.2033, 0, 0], ["Hf", "8f", 0, 0.1621, 0.3385], ["F", "8d", 0.4121, 0, 0], ["F", "8f", 0, 0.063, 0.7907], ["F", "8f", 0, 0.2096, 0.0643], ["F", "16g", 0.1443, 0.2142, 0.2895]], "relaxed_in": "r²SCAN", "starting_structure": "a measured one from the Crystallography Open Database"}, "ground_state": {"method": "r²SCAN", "program": "our DFT code", "energy_above_hull_meV_per_atom": 0, "magnetic_order": "none"}, "notes_on_the_results": {"notes": ["Aligned by the mean electrostatic potential, HSE06's valence-band top lies 1.06 eV below r²SCAN's, and its conduction-band bottom 0.60 eV above r²SCAN's, whose gap is 7.46 eV with the supercell's settings. These values leave out spin–orbit coupling, which narrows the ground state's gap by 0.03 eV. Unless it is said below, a deep level stays put while those edges move, so its depth changes by that edge's shift.", "The formation energies and levels are from single points in our DFT code with r²SCAN, at the same k-point, on the structures that VASP relaxed: the perfect cell's and the defect's at charges of +3, +1, 0 and −1. The elements' energies are our DFT code's too, as the chemical potentials are. The structures, the spins, the orbitals that decide which states count and the relaxation that follows a capture are VASP's. So are r²SCAN's own gap and band edges above, and the energy by which the perfect crystal traps a carrier, which therefore compares only roughly with the energies here.", "At a charge of −1, it has 8 F at 1.99 to 2.32 Å, where Hf had 8 F at 2.00 to 2.21 Å. At a charge of 0, with one unpaired electron and 84% of the atoms' spin on two F, it has 7 F at 1.94 to 2.21 Å, where Hf had 8 F at 2.00 to 2.21 Å (of which 1 F is now 2.51 Å away). At a charge of +1, it has 7 F at 1.90 to 2.24 Å, where Hf had 8 F at 2.00 to 2.21 Å (of which 1 F is now 2.80 Å away), and lies 0.4 Å off the site, and two F have formed a bond of 1.64 Å.", "At a charge of 0 the defect can capture an electron from the conduction-band bottom, which frees 7.33 eV. The energy that the atoms then give to phonons is too sensitive to the small forces that were left on the initial structure, so it isn't given, and nor is what follows from it. Any error in HSE06's gap passes into these energies. The electron is taken from its band's edge, though by this method it first traps itself in this crystal, by 1.10 eV, which would lower the zero-phonon line by as much.", "F₂ is taken as no richer than at 1000 K and 1 bar, and all else is at 0 K. With the Fermi level less than 5.48 eV below the conduction-band bottom its energy is below zero, so it would form until it had pushed the Fermi level back.", "The level (+1/0) lies inside r²SCAN's own valence band, and would leave the gap if it moved with that edge to HSE06's. By this method, the last hole at a charge of +1 is bound hardly more deeply, if at all, than one that traps itself in the perfect crystal, which gains 2.23 eV with its self-interaction avoided. So it may belong or pass to the host, and that charge may not be stable. This Sc has no valence electron left to give once the defect's charge is −1, so at +1 the further holes are on the host's atoms. Only the nearest neighbours are listed, so longer bonds may be left out. HSE06 often makes so wide a gap too narrow, by a few tenths of an eV or, in the widest, by over 2 eV, so levels may lie further from one edge or both than is given, and one just inside the true gap may be missed. The edges' error also passes into the formation energies of charged states, and of those with a shallow or localised carrier.", "With two or more holes, this defect may have a lower structure than the search found, since the atoms around it can then bond or move in more ways than were tried. So the values that this is likeliest to change aren't given, and the others are for the structures that were found.", "The remaining notes are on the crystal's structure and ground state.", "The crystal's relaxation began in space group P2_1/c with 28 atoms in the primitive cell, and ended within 0.03 Å of the higher symmetry of space group Cmce."]}, "run_times": {"this_property": ["Our DFT code, r²SCAN single point (28 atoms, 3×3×3 k-mesh): 22 s on 4 vCPUs (Intel Xeon).", "Our DFT code, r²SCAN single point (28 atoms, 90 k-points): 8 s on 16 vCPUs (AMD EPYC).", "Our DFT code, HSE06 single point with band energies (28 atoms, 20 k-points, bands at 3 k-points): 3.7 min on 16 vCPUs (AMD EPYC).", "Our DFT code, r²SCAN single point with band energies (28 atoms, 48 k-points, bands at 4 k-points): 14 s on 16 vCPUs (Intel Xeon).", "Our DFT code, r²SCAN DFPT Γ-point phonons, permittivity and Born charges with their ground state (28 atoms, 3×3×3 k-mesh, further k-points of its own for the field's response): 77 s on 16 vCPUs (AMD EPYC).", "pydefect, finite-size charge corrections, 20 runs: 2 to 4 s each on 4 vCPUs, summing to 53 s.", "Our DFT code, r²SCAN single point, 5 runs (84 atoms, 1 k-point): from 30 s to 2.1 min (charged cell) on 4 vCPUs (Intel Xeon), summing to 5.9 min.", "Its runs, timed or not, include those on the perfect crystal, and any on an element, but not those behind its hull of competing phases."]}}